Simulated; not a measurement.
{"property": "binding of a point defect to a dislocation", "host": "AlAs", "host_structure": "zinc-blende", "dislocation": "90° Shockley partial", "burgers_vector": "1/6⟨112⟩, 2.32 Å long", "line": "⟨110⟩", "glide_plane": "{111}", "core": "Al core", "form": "glide set, with the double-period reconstruction", "defect": "Mn in place of Al", "series": ["Substitutes for Al, and its vacancy, at the 90° Shockley partial (Al core; double period) in AlAs, by defect", "Mn in place of Al at the dislocations of AlAs, by dislocation"], "definition": "The defect's energy in the perfect crystal less that at its best place found at the core, each over the same cell without it, so that a positive value means attraction. The defect is defined by the atoms added and removed, and may take any shape. The main value has the Fermi level at the middle of each method's own gap, and on each side the charge that HSE06 makes stable there, among those found. The cores' own bands keep their filling.", "cell": "A periodic cell of 576 atoms, 16.1 Å long along the line, has two straight dislocations of opposite sign, joined by a ribbon of intrinsic stacking fault. Each lies 20 Å from the nearest other, and the cell was strained to cancel its mean stress, except along the line. The two cores are chemically unlike, and can carry opposite charges, which shifts each one's electrostatic potential. One dislocation takes the defect.", "method": "Plane-wave PAW DFT in our DFT code, at 0 K, with no vibrations or spin–orbit coupling. Every run has a cutoff of 330 eV (the middle of its fade, and below the program's default for many elements), with our DFT code's larger frozen core for As, and Gaussian smearing of 0.01 eV. r²SCAN relaxed the structures, at its own lattice. The values in HSE06 and a dielectric-dependent r²SCAN hybrid (12.1% exact exchange, which is 1/ε∞ in r²SCAN) are single points on those. Each supercell's energy follows our DFT code's search for lower electronic states, magnetic ones included. The reference is a perfect supercell of 576 atoms with the same length along the line. Forces are under 0.02 eV/Å, at the k-point (¼, ¼, ¼). Charged cells have Kumagai and Oba's correction, with r²SCAN's static permittivity (a mean of 10.3), and the two cells are aligned by the potential at the atoms farthest from the cores. A charge counts only where our own test finds its carriers bound to the defect, and not spread through the cell or along a core. A carrier that only a hybrid's own relaxation would trap is missed.", "search": "At the core the learned potential PET-OMat made 64 relaxations, from unlike sites and from random leaps. At each charge of the main search another learned potential relaxed 44 starts. DFT relaxed 24 structures: the lowest of those and some sites picked for their strain or bonding, and at other charges its own lowest and some with a bond opened, and some for their likeness to the crystal's best. The perfect crystal was searched likewise, with 5 in DFT.", "known_errors": "This kind of calculation missed its small check against measurements. In Si, r²SCAN binds neutral O 44% and neutral B 90% more strongly than measured, and neutral Au 53% more weakly, though measurements average over sites. A weaker check of sites, mostly against images of nitride alloys, passed with 9 of 10: in eight cases in GaN, AlN and diamond (four from one experiment) r²SCAN puts the solute on the observed side of the core, as its size alone would, and in GaN it picks the dislocation that gathers more Al, but not the one that gathers more Mg. Binding energies in other hosts, and the charge levels, are unchecked. In 15 repeats, a cell with 1.8 times the atoms changed r²SCAN's binding by 0.025 eV (3%) on average, and by up to 0.08 eV (20%) for a charged dopant in GaAs. In 5, a longer line changed it by 0.016 eV (1%) on average. In 29 random cases, two searches from different seeds, one twice as wide and neither with exchanges of atoms, gave main values within 0.05 eV in 25. For a vacancy and an interstitial in SiC they differed by 0.6 and 0.7 eV (19 and 66%). In 6 cases the energy at some charge differed by over 0.1 eV, so the other charges and the levels are less sure. On 67 bindings in 14 semiconductors, r²SCAN in VASP differed by 0.024 eV (2%) on average, and at most by 0.18 eV (43%), for Cu in InP. That leaves out five in which VASP ended in another spin state, and those in which it gave no value. In 58 tests of r²SCAN, PBEsol and RPBE on small cells, these settings gave forces within 0.5% of those at 600 eV with the default cores.", "doubts": ["A charged defect's binding here includes the electrostatic potential of a charged line, which depends on the distance to the other core, and in a real crystal on its screening."], "charge": {"at_the_core": 1, "in_the_perfect_crystal": -1}, "binding_energy_eV": {"r²SCAN": 0.7, "HSE06": 0.82, "dielectric-dependent r²SCAN hybrid": 0.73}, "agreement": "All find attraction. They span 0.12 eV, or 16% of their mean size.", "by_charge": {"+3": {"r²SCAN at the core": "4 As + 2 Al at 2.50–3.04 Å, 5.0 μB, but not stable while the clean core is neutral, so the core itself may hold these carriers", "r²SCAN in the perfect crystal": "not calculated"}, "+2": {"r²SCAN at the core": "4 As + 2 Al at 2.50–3.05 Å, 4.0 μB, but not stable while the clean core is neutral, so the core itself may hold these carriers", "r²SCAN in the perfect crystal": "4 As at 2.47 Å, 2.0 μB, and metastable, as freeing carriers to a band gains 0.13 eV"}, "+1": {"r²SCAN at the core": "3 As + 1 Al at 2.49–2.99 Å, 5.0 μB", "r²SCAN in the perfect crystal": "4 As at 2.47–2.48 Å, 3.0 μB", "binding_eV": {"r²SCAN": 2.08, "HSE06": 2.54}}, "0": {"r²SCAN at the core": "3 As + 1 Al at 2.43–2.73 Å, 4.0 μB", "r²SCAN in the perfect crystal": "4 As at 2.49 Å, 4.0 μB", "binding_eV": {"r²SCAN": 0.95, "HSE06": 1.07}}, "−1": {"r²SCAN at the core": "4 As at 2.53–2.58 Å, 5.0 μB", "r²SCAN in the perfect crystal": "4 As at 2.51 Å, 5.0 μB", "binding_eV": {"r²SCAN": 0.07, "HSE06": 0.1}}, "−2": {"r²SCAN at the core": "changes the other dislocation's bonds, probably by passing carriers to it", "r²SCAN in the perfect crystal": "leaves electrons in a band"}}, "charge_levels": {"about": "Transitions between the charges that count, in eV above the perfect crystal's valence edge, so with no shallow, hydrogen-like ones. HSE06 has only the charges that r²SCAN makes stable in or near its gap, at the core or in the crystal. The core's are given only within the window in which the clean core stays neutral, as judged by the clean array's bands and by opening a bond to trap two carriers. Here it's narrowed by a deeper trap, which separate runs found by relaxing a guest's charged form without the guest.", "r²SCAN": {"crystal's_gap": 1.81, "in_the_perfect_crystal": {"+1/0": 0.06, "0/−1": 0.38}, "window": [0.81, 1.29], "at_the_core": {"+1/0": 1.18, "0/−1": 1.25}, "binding_eV_with_the_Fermi_level_at_the_window's_ends": [0.89, 0.07]}, "HSE06": {"crystal's_gap": 2.09, "in_the_perfect_crystal": {"+1/0": 0.03, "0/−1": 0.34}, "window": [0.97, 1.68], "at_the_core": {"+1/−1": 1.4}, "binding_eV_with_the_Fermi_level_at_the_window's_ends": [0.97, 0.1]}}, "by_place": {"about": "r²SCAN's binding at each unlike place that it relaxed, with the charge 0 there and in the perfect crystal. It leaves out 5 where the defect didn't hold that charge or the other dislocation changed, which may be lower.", "columns": ["x from the core's middle (Å)", "y", "the clean site's volume (% over the crystal's)", "nearest atoms", "binding (eV)"], "rows": [[-0.6, 0.6, 1.8, "3 As + 1 Al at 2.43–2.73 Å", 0.95], [-0.2, -2.8, 6.4, "4 As at 2.54–2.57 Å", 0.76], [-1.3, 3.6, -5.0, "4 As at 2.47–2.54 Å", 0.41]]}, "structures_in_r²SCAN": {"about": "Of the main states. Atoms are given in Å from the guest, with z along the line, and at the core y normal to {111}. The crystal's nearest neighbours are 2.46 Å apart. A Löwdin charge depends on its basis, and suits only a comparison of the two places.", "clean_core": {"period_ang": 8.03, "in_8.03_ang_of_line": {"rings_of_3_4_5_or_7_atoms": {"5": 4, "7": 8}, "atoms_without_their_four_usual_neighbours": {"Al bonded to 1 Al and 3 As": 4}}, "shortest_and_longest_bonds_ang": {"Al–As": [2.4, 2.6], "Al–Al": [2.57, 2.58]}, "least_and_greatest_bond_angle_deg": [92, 136]}, "at_the_core": {"ang_from_the_core's_middle": 1.0, "side": "the extra half-plane's (compressed)", "clean_site's_Voronoi_volume_percent_over_the_crystal's": 2.3, "clean_site's_neighbours": {"Al": 1, "As": 3}, "electron's_potential_energy_at_the_clean_site_over_the_far_atoms'_eV": 0.97, "nearest_atoms": "3 As + 1 Al at 2.49–2.99 Å", "ang_off_its_site": 1.58, "host_atoms_that_moved_over_0.3_bonds": 1, "Lowdin_charge_e": 1.09, "moment_added_to_the_cell_muB": 5.0, "guest's_Hirshfeld_moment_muB": 4.35, "charge_correction_eV": 0.07, "atoms": ["Mn 0.00 0.00 0.00", "As 1.49 -0.97 1.75", "As 0.59 2.45 -0.08", "As 0.79 -0.76 -2.37", "Al -2.18 0.09 -2.05", "Al -2.18 0.20 2.24", "As -3.04 -0.80 0.08", "Al 0.15 0.12 3.42", "Al -0.43 3.39 1.91", "Al 0.93 -3.33 1.91", "Al -0.37 3.33 -2.12", "Al 0.78 -3.24 -2.16", "Al 3.42 -0.01 -2.12", "As -2.64 2.49 -2.10", "Al 3.74 -0.09 1.93", "As -2.72 2.57 1.95", "Al -2.81 -3.29 -0.03", "Al 2.88 3.23 -0.08"]}, "in_the_perfect_crystal": {"nearest_atoms": "4 As at 2.51 Å", "ang_off_its_site": 0.0, "host_atoms_that_moved_over_0.3_bonds": 0, "Lowdin_charge_e": 1.09, "moment_added_to_the_cell_muB": 5.0, "guest's_Hirshfeld_moment_muB": 4.4, "charge_correction_eV": 0.07, "atoms": ["Mn 0.00 0.00 0.00", "As 1.19 -0.84 2.05", "As 1.19 -0.84 -2.04", "As 0.00 2.51 0.00", "As -2.37 -0.84 0.00", "Al 0.03 -0.02 -4.00", "Al 0.03 -0.02 4.01", "Al -1.14 3.29 -1.99", "Al -3.48 -0.02 -1.99", "Al -3.48 -0.02 1.99", "Al -1.14 3.29 1.99", "Al 2.30 3.29 0.00", "Al 3.47 -0.02 2.02", "Al -2.33 -3.27 0.00", "Al 1.17 -3.26 2.02", "Al 3.47 -0.02 -2.02", "Al 1.17 -3.27 -2.02"]}}, "run_times": ["r²SCAN relaxation of the host alone in the dipole's cell, with a search for lower electronic states, in our DFT code (576 atoms): 30 s on one H100.", "a search of a defect's sites and shapes, with the learned potential PET-OMat, 2 runs (576 atoms): 182 to 200 s each on 16 vCPUs (AMD EPYC).", "r²SCAN relaxation of the defect in the dipole's cell, with a search for lower electronic states, in our DFT code, 24 runs (576 atoms): 59 to 199 s each on one H100.", "relaxations with a learned potential, and not DFT, 10 runs (576 atoms): 4 to 12 s each on one shared H100.", "r²SCAN relaxation of the host after the guest has left, in the dipole's cell, with a search for lower electronic states, in our DFT code, 3 runs (576 atoms): 41 to 46 s each on one H100.", "HSE06 single point of the defect in the dipole's cell, with a search for lower electronic states, in our DFT code, 5 runs (576 atoms): 99 to 128 s each on one H100.", "HSE06 single point of the host alone in the dipole's cell, with a search for lower electronic states, in our DFT code (576 atoms): 49 s on one H100.", "r²SCAN relaxation of carriers that the clean core traps, in the dipole's cell, with a search for lower electronic states, in our DFT code, 2 runs (576 atoms): 29 to 52 s each on one H100.", "HSE06 single point of carriers that the clean core traps, in the dipole's cell, with a search for lower electronic states, in our DFT code (576 atoms): 49 s on one H100.", "dielectric-dependent r²SCAN hybrid single point of the defect in the dipole's cell, with a search for lower electronic states, in our DFT code (576 atoms): 155 s on one H100.", "dielectric-dependent r²SCAN hybrid single point of the host alone in the dipole's cell, with a search for lower electronic states, in our DFT code (576 atoms): 77 s on one H100.", "r²SCAN relaxation of the host alone in the perfect supercell, with a search for lower electronic states, in our DFT code (576 atoms): 24 s on one H100.", "r²SCAN relaxation of the defect in the perfect supercell, with a search for lower electronic states, in our DFT code, 5 runs (576 atoms): 51 to 74 s each on one H100.", "HSE06 single point of the defect in the perfect supercell, with a search for lower electronic states, in our DFT code, 4 runs (576 atoms): 94 to 199 s each on one H100.", "HSE06 single point of the host alone in the perfect supercell, with a search for lower electronic states, in our DFT code (576 atoms): 50 s on one H100.", "dielectric-dependent r²SCAN hybrid single point of the defect in the perfect supercell, with a search for lower electronic states, in our DFT code (576 atoms): 115 s on one H100.", "dielectric-dependent r²SCAN hybrid single point of the host alone in the perfect supercell, with a search for lower electronic states, in our DFT code (576 atoms): 72 s on one H100."]}